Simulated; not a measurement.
{"material": "amorphous SiO₂/largely crystalline HfO₂ with an oxide layer of 50% Mo and 50% Zr", "family": "dipole layers between amorphous silica and largely crystalline hafnia", "design": {"dopant": "Zr", "codopant": "Mo", "share": 50}, "added_cations_1e14_per_cm2": {"Mo": 3.63, "Zr": 3.63}, "method": "Learned potentials made this structure. NEP89 quenched the two films, and PET-MAD relaxed them, and then, with every mass set to 25 u, melted the middle of the stack at 5000 K, held it at 3200 K for 4.5 ps, cooled it to 1400 K in 9 ps and then to 100 K, and relaxed it. r²SCAN at 500 eV (PAW, Γ point, dipole correction) then relaxed it for up to 12 steps, towards 0.12 eV/Å. Atoms tagged 0 stayed where the potentials put them, and those tagged 2 moved as one body. The undoped stacks' and crystalline oxides' values were calculated beforehand in the DFT code, with the same PAW files. A threshold shift is the vacuum step of a blank, which is the same stack with a layer of HfO₂, less this stack's.", "check_against_measurements": "This method missed its check: for six elements, differences between mean shifts were 0.32 V off, where 0.25 was allowed and predicting no change gives 0.44. That supports a large change's direction, and not its size. The other quantities are unchecked. No measured shift was compared for Mo. No measured shift was compared for Zr.", "limits": "There is no silicon channel, gate metal or fixed charge, and the layer was put at the interface by hand. The potentials have no explicit long-range electrostatics. PET-MAD's energies favour large dipoles more than r²SCAN's do, so it probably exaggerates differences between layers. The slab's free faces can set its gap. The melt's height is fixed by an assumed volume for each oxide, which the added thickness mostly repeats.", "note": "This is one small glass. Its step scatters from glass to glass by 0.6 to 1.2 V, depending on the layer, so only the mean of many is a prediction. A state's shares are as the DFT code divides it among the atoms, and another division would give other shares.", "zero_of_the_shifts": "The blank only adds HfO₂ to HfO₂, which should shift nothing, yet its vacuum step lies 0.26 ± 0.05 V from that of the stack with no layer, for an unknown cause. So the zero of these shifts is unsure by about that much, and those from the blank were mostly more negative than the measured ones. This layer's mean shift is negative from the blank and positive from the stack with no layer, so the calculation doesn't show which way it moves a threshold.", "threshold_shift_of_all_cells_V": {"mean": -0.153, "standard_error": 0.071, "cells": 123, "mean_from_the_stack_with_no_layer": 0.115}, "r2SCAN": {"vacuum_step_hafnia_less_silica_eV": -1.71, "slab_gap_eV": 2.774, "highest_filled_state_shares": {"Si": 0.0, "O": 0.95, "Hf": 0.04, "Zr": 0.01, "Mo": 0.0}, "lowest_empty_state_shares": {"Si": 0.01, "O": 0.37, "Hf": 0.02, "Zr": 0.02, "Mo": 0.58}, "threshold_shift_V": -0.692, "largest_force_left_eV_per_angstrom": 0.116, "dopants": {"Mo": {"effective_coordination_number": 4.12, "oxygen_bond_angstrom": 1.806, "share_of_its_oxygens_on_Si": 0.21, "share_of_its_oxygens_on_Hf": 0.37}, "Zr": {"effective_coordination_number": 6.0, "oxygen_bond_angstrom": 2.106, "share_of_its_oxygens_on_Si": 0.19, "share_of_its_oxygens_on_Hf": 0.57}}, "Si_O_Si_bridges": 44, "oxygens_on_one_Si": 8, "O_O_bonds": 0}, "structure_from_the_learned_potentials": {"cell_angstrom": [10.5, 10.5, 30.0], "elements": "Si O O O O O Si Si Si O O Si O O O O Si O Si O O Si Si O O O Si O O Si O O Si Si O Si O Si O O Si Si Si O O O O O Si O O O O O O O O O Si O O O Si O Si O Si O O O Si O Hf Hf Hf O O O O O O O O O O O O Hf Hf Hf O O Hf Hf Hf O Hf Hf O Hf Hf O O O O O Hf O O O Hf Hf O Hf O O O Hf O Hf O O O O O O O O Hf O O O O O O Hf Hf Hf O Hf O O O O Zr Mo O O Zr O O Zr Zr Mo Mo Mo O O O O O O O O O O O O O O O O", "tags": "1110001011101001010110000001010001111000110010010101001010110110100101012222112221122111111211222121212111221111211122122111122222122121222111221111111111111111111111111111", "positions_angstrom": [[9.114, 5.756, 11.441], [9.213, 5.354, 9.869], [5.361, 9.387, 10.481], [1.648, 9.165, 5.67], [3.771, 7.743, 5.292], [7.476, 1.032, 5.933], [1.312, 2.658, 13.815], [8.667, 5.42, 8.346], [3.773, 6.662, 11.384], [1.612, 1.09, 13.599], [6.494, 3.818, 10.685], [5.131, 8.196, 6.079], [1.103, 9.052, 12.808], [7.151, 5.95, 8.226], [3.136, 3.356, 7.235], [5.066, 5.749, 11.559], [9.757, 3.975, 6.324], [7.548, 6.17, 11.616], [4.71, 3.02, 7.207], [3.914, 3.229, 11.076], [1.91, 4.081, 9.601], [0.182, 9.459, 6.286], [2.316, 7.725, 5.988], [6.136, 0.165, 7.955], [9.752, 8.157, 5.948], [8.655, 4.036, 7.512], [6.038, 0.501, 6.395], [3.395, 10.344, 12.161], [9.465, 2.635, 5.518], [2.491, 4.038, 11.149], [4.958, 1.707, 6.269], [1.26, 6.576, 5.569], [10.224, 6.617, 6.134], [4.683, 9.357, 11.982], [8.624, 1.56, 11.86], [5.287, 2.805, 10.321], [9.632, 8.177, 14.362], [5.891, 5.716, 7.237], [1.317, 1.88, 8.537], [0.708, 3.971, 7.041], [6.24, 0.027, 9.633], [6.448, 5.007, 11.798], [0.189, 0.71, 8.696], [9.818, 6.382, 7.705], [9.118, 9.474, 12.104], [0.458, 9.828, 7.862], [9.933, 0.17, 5.57], [5.762, 1.289, 10.562], [9.016, 1.282, 6.286], [1.671, 3.372, 12.396], [6.062, 6.858, 6.063], [10.345, 0.395, 10.231], [9.345, 1.273, 7.907], [4.539, 5.926, 8.129], [3.519, 7.401, 9.966], [2.402, 7.455, 7.598], [10.038, 7.006, 11.951], [9.585, 5.311, 5.395], [2.212, 10.145, 13.266], [2.573, 5.605, 11.609], [4.741, 8.423, 7.65], [5.755, 9.672, 13.196], [10.11, 8.403, 12.787], [5.104, 2.772, 8.752], [8.942, 0.206, 11.065], [5.697, 9.625, 5.572], [1.774, 3.389, 8.106], [9.354, 4.425, 12.308], [5.662, 4.224, 6.637], [4.122, 10.016, 18.283], [3.788, 7.325, 8.405], [7.802, 10.287, 9.976], [4.375, 4.513, 24.268], [7.875, 9.765, 24.286], [6.125, 1.848, 23.172], [7.875, 0.733, 22.894], [7.958, 6.196, 14.461], [9.598, 9.819, 20.838], [6.126, 8.471, 24.656], [4.376, 3.26, 22.683], [7.879, 8.514, 22.701], [9.262, 7.027, 17.037], [6.17, 2.644, 21.025], [6.123, 5.66, 24.701], [6.122, 0.414, 24.708], [8.074, 2.303, 19.067], [7.654, 5.219, 19.447], [2.884, 6.04, 19.143], [4.433, 8.604, 20.603], [7.718, 2.459, 17.094], [7.129, 7.796, 18.686], [4.375, 0.732, 22.886], [9.597, 5.968, 18.924], [0.918, 3.316, 20.643], [4.374, 9.767, 24.283], [0.874, 0.734, 22.887], [0.875, 4.514, 24.274], [7.975, 3.524, 20.58], [4.377, 8.512, 22.7], [9.638, 0.732, 19.31], [7.873, 4.512, 24.272], [2.106, 6.117, 15.188], [2.625, 0.417, 24.704], [7.556, 0.976, 14.274], [7.484, 9.046, 15.863], [2.666, 7.255, 20.968], [2.626, 7.102, 23.181], [9.621, 3.221, 24.647], [9.907, 4.596, 20.402], [2.554, 1.983, 21.05], [4.302, 3.261, 20.49], [0.85, 8.598, 20.448], [9.628, 8.473, 24.657], [7.808, 8.689, 20.488], [2.073, 4.398, 17.586], [8.13, 10.059, 18.775], [7.876, 5.988, 22.888], [9.624, 1.851, 23.176], [6.164, 7.464, 21.157], [9.626, 7.104, 23.182], [2.627, 5.661, 24.701], [5.983, 9.818, 20.08], [9.444, 7.321, 20.638], [0.793, 10.045, 19.009], [2.45, 4.539, 20.432], [2.626, 3.221, 24.639], [0.87, 3.26, 22.69], [9.626, 0.416, 24.708], [2.625, 1.85, 23.17], [7.874, 3.261, 22.686], [4.762, 4.962, 19.598], [9.625, 5.661, 24.702], [0.876, 5.985, 22.887], [2.712, 9.767, 20.606], [0.875, 8.511, 22.7], [0.57, 2.976, 16.988], [0.875, 9.768, 24.282], [6.126, 7.103, 23.18], [6.124, 3.219, 24.641], [2.644, 0.745, 19.187], [4.448, 7.426, 19.0], [1.973, 3.261, 15.244], [4.376, 5.986, 22.883], [2.625, 8.473, 24.654], [8.525, 2.926, 13.308], [6.106, 0.153, 14.776], [7.917, 3.381, 15.292], [9.608, 1.592, 17.138], [6.497, 4.848, 15.299], [5.065, 9.404, 16.097], [6.434, 4.106, 17.239], [6.245, 9.653, 17.976], [6.041, 6.034, 18.365], [3.189, 9.703, 16.517], [8.371, 7.519, 15.596], [3.022, 4.949, 15.973], [4.474, 4.556, 14.948], [2.273, 0.694, 17.001], [6.579, 0.866, 16.809], [4.07, 2.106, 18.973], [6.67, 4.198, 13.2], [9.641, 2.076, 21.027], [4.016, 5.86, 17.21], [9.862, 4.366, 17.595], [4.036, 7.907, 12.368], [2.828, 9.634, 14.689], [10.278, 2.745, 14.31], [4.908, 1.332, 14.684], [0.957, 6.887, 19.068], [2.385, 8.334, 17.074], [6.613, 6.578, 16.411], [0.94, 2.191, 18.918]]}, "structure_after_r2SCAN": {"cell_angstrom": [10.5, 10.5, 30.0], "elements": "Si O O O O O Si Si Si O O Si O O O O Si O Si O O Si Si O O O Si O O Si O O Si Si O Si O Si O O Si Si Si O O O O O Si O O O O O O O O O Si O O O Si O Si O Si O O O Si O Hf Hf Hf O O O O O O O O O O O O Hf Hf Hf O O Hf Hf Hf O Hf Hf O Hf Hf O O O O O Hf O O O Hf Hf O Hf O O O Hf O Hf O O O O O O O O Hf O O O O O O Hf Hf Hf O Hf O O O O Zr Mo O O Zr O O Zr Zr Mo Mo Mo O O O O O O O O O O O O O O O O", "tags": "1110001011101001010110000001010001111000110010010101001010110110100101012222112221122111111211222121212111221111211122122111122222122121222111221111111111111111111111111111", "positions_angstrom": [[9.184, 5.806, 11.341], [9.293, 5.268, 9.821], [5.405, 9.355, 10.362], [1.648, 9.165, 5.67], [3.771, 7.743, 5.292], [7.476, 1.032, 5.933], [1.355, 2.639, 13.629], [8.667, 5.42, 8.346], [3.811, 6.68, 11.334], [1.6, 1.072, 13.39], [6.573, 3.822, 10.536], [5.131, 8.196, 6.079], [1.124, 9.095, 12.465], [7.151, 5.95, 8.226], [3.136, 3.356, 7.235], [5.14, 5.805, 11.305], [9.757, 3.975, 6.324], [7.612, 6.218, 11.41], [4.71, 3.02, 7.207], [3.988, 3.252, 11.084], [1.98, 4.126, 9.557], [0.182, 9.459, 6.286], [2.316, 7.725, 5.988], [6.136, 0.165, 7.955], [9.752, 8.157, 5.948], [8.655, 4.036, 7.512], [6.038, 0.501, 6.395], [3.43, 10.334, 11.947], [9.465, 2.635, 5.518], [2.562, 4.055, 11.086], [4.958, 1.707, 6.269], [1.26, 6.576, 5.569], [10.224, 6.617, 6.134], [4.73, 9.358, 11.852], [8.675, 1.635, 11.772], [5.337, 2.8, 10.302], [9.76, 8.236, 14.185], [5.891, 5.716, 7.237], [1.317, 1.88, 8.537], [0.708, 3.971, 7.041], [6.27, 0.04, 9.598], [6.51, 5.062, 11.58], [0.189, 0.71, 8.696], [9.818, 6.382, 7.705], [9.072, 9.525, 12.06], [0.458, 9.828, 7.862], [9.933, 0.17, 5.57], [5.793, 1.282, 10.565], [9.016, 1.282, 6.286], [1.622, 3.342, 12.202], [6.062, 6.858, 6.063], [10.378, 0.396, 10.23], [9.345, 1.273, 7.907], [4.539, 5.926, 8.129], [3.462, 7.439, 9.952], [2.402, 7.455, 7.598], [10.084, 7.088, 11.749], [9.585, 5.311, 5.395], [2.216, 10.144, 13.01], [2.661, 5.592, 11.629], [4.741, 8.423, 7.65], [5.83, 9.758, 13.001], [10.147, 8.46, 12.603], [5.104, 2.772, 8.752], [8.953, 0.252, 11.016], [5.697, 9.625, 5.572], [1.774, 3.389, 8.106], [9.456, 4.546, 12.289], [5.662, 4.224, 6.637], [4.052, 10.06, 17.966], [3.788, 7.325, 8.405], [7.834, 10.331, 9.922], [4.286, 4.602, 23.816], [7.786, 9.854, 23.834], [6.036, 1.938, 22.719], [7.786, 0.822, 22.442], [7.9, 6.403, 14.117], [9.528, 9.918, 20.404], [6.038, 8.56, 24.203], [4.287, 3.349, 22.231], [7.79, 8.604, 22.248], [9.217, 7.15, 16.74], [6.066, 2.739, 20.568], [6.034, 5.749, 24.248], [6.033, 0.503, 24.255], [7.97, 2.4, 18.653], [7.557, 5.317, 19.094], [2.794, 6.154, 18.653], [4.337, 8.707, 20.163], [7.604, 2.539, 16.717], [7.129, 7.885, 18.337], [4.286, 0.822, 22.434], [9.497, 6.09, 18.6], [0.829, 3.411, 20.187], [4.286, 9.856, 23.831], [0.786, 0.823, 22.434], [0.786, 4.603, 23.821], [7.892, 3.611, 20.16], [4.289, 8.602, 22.247], [9.562, 0.835, 18.866], [7.785, 4.602, 23.819], [2.099, 6.158, 14.695], [2.536, 0.506, 24.252], [7.442, 1.268, 14.127], [7.485, 9.197, 15.517], [2.616, 7.356, 20.508], [2.538, 7.192, 22.728], [9.533, 3.31, 24.194], [9.808, 4.684, 20.035], [2.466, 2.082, 20.599], [4.198, 3.36, 20.031], [0.776, 8.703, 20.029], [9.539, 8.562, 24.204], [7.738, 8.808, 20.102], [1.97, 4.594, 17.136], [8.04, 10.183, 18.363], [7.787, 6.077, 22.436], [9.536, 1.94, 22.723], [6.064, 7.54, 20.709], [9.538, 7.193, 22.729], [2.538, 5.751, 24.249], [5.933, 9.91, 19.706], [9.368, 7.407, 20.323], [0.711, 10.143, 18.586], [2.334, 4.637, 19.927], [2.538, 3.31, 24.186], [0.782, 3.35, 22.237], [9.537, 0.505, 24.256], [2.536, 1.939, 22.717], [7.786, 3.35, 22.234], [4.641, 5.081, 19.188], [9.536, 5.75, 24.249], [0.788, 6.075, 22.435], [2.611, 9.88, 20.202], [0.787, 8.601, 22.247], [0.437, 3.141, 16.55], [0.786, 9.857, 23.83], [6.037, 7.193, 22.727], [6.035, 3.308, 24.188], [2.549, 0.841, 18.76], [4.42, 7.539, 18.553], [2.111, 3.273, 14.961], [4.288, 6.075, 22.43], [2.536, 8.563, 24.201], [8.575, 3.033, 13.181], [6.023, 0.315, 14.543], [8.018, 3.661, 15.079], [9.498, 1.713, 16.75], [6.48, 5.027, 15.001], [5.021, 9.456, 15.762], [6.333, 4.199, 16.878], [6.187, 9.693, 17.619], [5.974, 6.146, 18.038], [3.139, 9.648, 16.215], [8.358, 7.661, 15.295], [3.014, 5.035, 15.546], [4.493, 4.683, 14.543], [2.208, 0.63, 16.594], [6.404, 0.961, 16.498], [3.938, 2.234, 18.493], [6.727, 4.263, 12.985], [9.564, 2.156, 20.576], [3.985, 5.966, 16.784], [9.782, 4.493, 17.277], [4.148, 7.905, 12.327], [2.779, 9.528, 14.402], [10.356, 2.78, 14.258], [4.735, 1.369, 14.324], [0.842, 6.997, 18.706], [2.362, 8.273, 16.828], [6.584, 6.73, 16.11], [0.867, 2.294, 18.452]]}, "run_times": ["melt and quench of 2 cells with the learned potential PET-MAD, 64 runs (172 atoms): 2,144 to 6,633 s each on 4 vCPUs (AMD EPYC, Intel Xeon).", "r²SCAN relaxation, 127 runs (172 atoms): 118 to 975 s each on 16 vCPUs (AMD EPYC, Intel Xeon).", "HSE06 single point, 4 runs (172 atoms): 532 to 841 s each on 16 vCPUs (AMD EPYC)."]}